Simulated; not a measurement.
{"formula": "NaLiBrCl", "space_group": "P6_3mc", "property": "electric field gradients and quadrupole couplings", "method": {"name": "r²SCAN+rVV10", "program": "dft", "known_error": "In our tests on 74 crystals, 83 quadrupole couplings of various elements lay typically 10% from the measured ones, and within 25% four times in five, though small ones can be far off."}, "notes": ["The gradients are for atoms at rest. Vzz is the tensor's principal value of largest size. A coupling is the size of eQVzz/h, for the isotope's tabulated quadrupole moment Q (Stone, IAEA, INDC(NDS)-0833, 2021).", "The remaining notes are on the crystal's structure and ground state.", "The gap of a halide in r²SCAN+rVV10 is typically 25 to 35% too narrow, by our tests."], "structure": {"cell": {"a": 4.078, "c": 13.194}, "sites": [["Na", "2b", "1/3", "2/3", 0], ["Li", "2a", 0, 0, 0.2354], ["Br", "2b", "1/3", "2/3", 0.6538], ["Cl", "2a", 0, 0, 0.406]], "relaxed_in": "r²SCAN+rVV10", "starting_structure": "a calculated one from the Alexandria database"}, "values": {"sites": {"Na": {"Vzz_1e21_V_per_m2": 0.41, "asymmetry": 0.0, "isotope": "23Na", "quadrupole_coupling_size_MHz": 1.04, "highest_NQR_line_MHz": 0.52}, "Li": {"Vzz_1e21_V_per_m2": -0.106, "asymmetry": 0.0, "isotope": "7Li", "quadrupole_coupling_size_MHz": 0.103, "highest_NQR_line_MHz": 0.051}, "Br": {"Vzz_1e21_V_per_m2": -4.36, "asymmetry": 0.0, "isotope": "79Br", "quadrupole_coupling_size_MHz": 32.5, "highest_NQR_line_MHz": 16.3}, "Cl": {"Vzz_1e21_V_per_m2": 2.35, "asymmetry": 0.0, "Vzz_axis": "along c (towards a neighbouring Li)", "isotope": "35Cl", "quadrupole_coupling_size_MHz": 4.65, "highest_NQR_line_MHz": 2.32}}}, "ground_state": {"method": "r²SCAN+rVV10", "program": "dft", "energy_above_hull_meV_per_atom": 56, "magnetic_order": "none"}, "notes_on_the_results": {"notes": ["By Löwdin's projections, Cl's p orbital along the axis of Vzz holds 1.92 electrons, and the two across it 1.94 each on average. These counts move charge from anions to cations, so they compare only between sites with like neighbours, and to about 0.03 electron. In our tests an imbalance of under 0.2 electron followed the gradient poorly."]}, "run_times": {"this_property": ["r²SCAN+rVV10 single point with electric field gradients (8 atoms, 243 k-points): 10 s on 4 vCPUs (Intel Xeon).", "r²SCAN+rVV10 single point (8 atoms, 243 k-points): 16 s on 4 vCPUs (Intel Xeon).", "Together these used 1.7 vCPU-minutes."]}}